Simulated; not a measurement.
{"formula": "KS3", "space_group": "P2_1/c", "property": "infrared spectrum", "method": {"name": "r²SCAN+rVV10, from the harmonic vibrations at Γ and the Born charges, with the response to a field in r²SCAN", "program": "dft", "known_error": "In our tests of r²SCAN on 200 measured infrared and Raman lines of 41 crystals, half of the frequencies were within 1.6% and nine in ten within 7%, soft ones worst, but no intensity was compared with a measurement."}, "notes": ["By symmetry, the optical modes are 24Ag + 24Bg, seen in Raman spectra alone; and 23Au + 22Bu, seen in infrared spectra alone.", "Only a few kinds of bond are examined in naming a mode's motion, so it may also stretch others.", "The lines are at their harmonic, transverse frequencies. Stability away from Γ wasn't calculated. Intensities are areas, averaged over directions and for a mole of the formula as it's written. A relative one has the largest as 100, and is null where symmetry forbids the line. Brackets give the direction of the field that is absorbed. Only the main shares of the kinetic energy are given.", "The remaining notes are on the crystal's structure and ground state.", "The gap in r²SCAN+rVV10 is typically 20 to 30% too narrow, by our tests."], "values": {"infrared_active_lines": 45, "strongest_line_cm-1": 496, "its_intensity_km_per_mol": 51.2, "total_intensity_km_per_mol": 355, "highest_polar_longitudinal_frequency_cm-1": 511, "lines": [{"frequency_cm-1": 29, "symmetry": "Au (∥ b)", "relative_intensity": 2, "raman_active": false, "kinetic_energy": "S 54%, K 46%"}, {"frequency_cm-1": 33, "symmetry": "Au (∥ b)", "relative_intensity": 0, "raman_active": false, "kinetic_energy": "S 70%, K 30%", "motion": "shifts S₆ groups"}, {"frequency_cm-1": 36, "symmetry": "Bu (⊥ b)", "relative_intensity": 0, "raman_active": false, "kinetic_energy": "S 80%, K 20%"}, {"frequency_cm-1": 39, "symmetry": "Ag", "relative_intensity": null, "raman_active": true, "kinetic_energy": "S 77%, K 23%"}, {"frequency_cm-1": 40, "symmetry": "Bg", "relative_intensity": null, "raman_active": true, "kinetic_energy": "S 95%", "motion": "shifts S₆ groups"}, {"frequency_cm-1": 42, "symmetry": "Bu (⊥ b)", "relative_intensity": 3, "raman_active": false, "kinetic_energy": "S 67%, K 33%", "motion": "turns S₆ groups"}, {"frequency_cm-1": 43, "symmetry": "Au (∥ b)", "relative_intensity": 0, "raman_active": false, "kinetic_energy": "S 66%, K 34%"}, {"frequency_cm-1": 45, "symmetry": "Ag", "relative_intensity": null, "raman_active": true, "kinetic_energy": "S 77%, K 23%"}, {"frequency_cm-1": 45, "symmetry": "Bg", "relative_intensity": null, "raman_active": true, "kinetic_energy": "S 82%, K 18%", "motion": "shifts S₆ groups"}, {"frequency_cm-1": 48, "symmetry": "Ag", "relative_intensity": null, "raman_active": true, "kinetic_energy": "S 69%, K 31%"}, {"frequency_cm-1": 51, "symmetry": "Bu (⊥ b)", "relative_intensity": 1, "raman_active": false, "kinetic_energy": "S 56%, K 44%"}, {"frequency_cm-1": 51, "symmetry": "Bg", "relative_intensity": null, "raman_active": true, "kinetic_energy": "S 79%, K 21%"}, {"frequency_cm-1": 54, "symmetry": "Bg", "relative_intensity": null, "raman_active": true, "kinetic_energy": "S 53%, K 47%"}, {"frequency_cm-1": 55, "symmetry": "Au (∥ b)", "relative_intensity": 0, "raman_active": false, "kinetic_energy": "S 91%", "motion": "turns S₆ groups"}, {"frequency_cm-1": 58, "symmetry": "Ag", "relative_intensity": null, "raman_active": true, "kinetic_energy": "K 51%, S 49%"}, {"frequency_cm-1": 61, "symmetry": "Bu (⊥ b)", "relative_intensity": 9, "raman_active": false, "kinetic_energy": "S 64%, K 36%"}, {"frequency_cm-1": 62, "symmetry": "Bg", "relative_intensity": null, "raman_active": true, "kinetic_energy": "K 61%, S 39%"}, {"frequency_cm-1": 65, "symmetry": "Au (∥ b)", "relative_intensity": 0, "raman_active": false, "kinetic_energy": "S 51%, K 49%"}, {"frequency_cm-1": 66, "symmetry": "Bg", "relative_intensity": null, "raman_active": true, "kinetic_energy": "K 63%, S 37%"}, {"frequency_cm-1": 70, "symmetry": "Ag", "relative_intensity": null, "raman_active": true, "kinetic_energy": "K 50%, S 50%"}, {"frequency_cm-1": 70, "symmetry": "Au (∥ b)", "relative_intensity": 4, "raman_active": false, "kinetic_energy": "S 68%, K 32%"}, {"frequency_cm-1": 73, "symmetry": "Ag", "relative_intensity": null, "raman_active": true, "kinetic_energy": "S 66%, K 34%"}, {"frequency_cm-1": 77, "symmetry": "Bu (⊥ b)", "relative_intensity": 8, "raman_active": false, "kinetic_energy": "S 54%, K 46%"}, {"frequency_cm-1": 77, "symmetry": "Ag", "relative_intensity": null, "raman_active": true, "kinetic_energy": "S 73%, K 27%"}, {"frequency_cm-1": 77, "symmetry": "Bg", "relative_intensity": null, "raman_active": true, "kinetic_energy": "K 63%, S 37%"}, {"frequency_cm-1": 81, "symmetry": "Ag", "relative_intensity": null, "raman_active": true, "kinetic_energy": "K 53%, S 47%"}, {"frequency_cm-1": 81, "symmetry": "Bu (⊥ b)", "relative_intensity": 32, "raman_active": false, "kinetic_energy": "K 68%, S 32%"}, {"frequency_cm-1": 88, "symmetry": "Bg", "relative_intensity": null, "raman_active": true, "kinetic_energy": "S 90%", "motion": "shifts S₆ groups"}, {"frequency_cm-1": 91, "symmetry": "Bg", "relative_intensity": null, "raman_active": true, "kinetic_energy": "S 71%, K 29%"}, {"frequency_cm-1": 91, "symmetry": "Ag", "relative_intensity": null, "raman_active": true, "kinetic_energy": "S 62%, K 38%"}, {"frequency_cm-1": 92, "symmetry": "Au (∥ b)", "relative_intensity": 0, "raman_active": false, "kinetic_energy": "K 78%, S 22%"}, {"frequency_cm-1": 94, "symmetry": "Bu (⊥ b)", "relative_intensity": 15, "raman_active": false, "kinetic_energy": "S 85%, K 15%"}, {"frequency_cm-1": 100, "symmetry": "Au (∥ b)", "relative_intensity": 8, "raman_active": false, "kinetic_energy": "S 82%, K 18%"}, {"frequency_cm-1": 100, "symmetry": "Ag", "relative_intensity": null, "raman_active": true, "kinetic_energy": "S 70%, K 30%"}, {"frequency_cm-1": 103, "symmetry": "Au (∥ b)", "relative_intensity": 4, "raman_active": false, "kinetic_energy": "S 70%, K 30%"}, {"frequency_cm-1": 105, "symmetry": "Bu (⊥ b)", "relative_intensity": 16, "raman_active": false, "kinetic_energy": "S 74%, K 26%"}, {"frequency_cm-1": 111, "symmetry": "Bg", "relative_intensity": null, "raman_active": true, "kinetic_energy": "S 61%, K 39%"}, {"frequency_cm-1": 111, "symmetry": "Au (∥ b)", "relative_intensity": 0, "raman_active": false, "kinetic_energy": "S 63%, K 37%"}, {"frequency_cm-1": 118, "symmetry": "Ag", "relative_intensity": null, "raman_active": true, "kinetic_energy": "S 66%, K 34%"}, {"frequency_cm-1": 122, "symmetry": "Bu (⊥ b)", "relative_intensity": 1, "raman_active": false, "kinetic_energy": "S 53%, K 47%"}, {"frequency_cm-1": 128, "symmetry": "Bg", "relative_intensity": null, "raman_active": true, "kinetic_energy": "S 77%, K 23%"}, {"frequency_cm-1": 142, "symmetry": "Bu (⊥ b)", "relative_intensity": 0, "raman_active": false, "kinetic_energy": "S 52%, K 48%"}, {"frequency_cm-1": 147, "symmetry": "Ag", "relative_intensity": null, "raman_active": true, "kinetic_energy": "K 61%, S 39%"}, {"frequency_cm-1": 148, "symmetry": "Bu (⊥ b)", "relative_intensity": 32, "raman_active": false, "kinetic_energy": "K 58%, S 42%"}, {"frequency_cm-1": 148, "symmetry": "Au (∥ b)", "relative_intensity": 1, "raman_active": false, "kinetic_energy": "K 50%, S 50%"}, {"frequency_cm-1": 149, "symmetry": "Bg", "relative_intensity": null, "raman_active": true, "kinetic_energy": "K 70%, S 30%"}, {"frequency_cm-1": 151, "symmetry": "Au (∥ b)", "relative_intensity": 34, "raman_active": false, "kinetic_energy": "K 51%, S 49%"}, {"frequency_cm-1": 153, "symmetry": "Bg", "relative_intensity": null, "raman_active": true, "kinetic_energy": "S 52%, K 48%"}, {"frequency_cm-1": 155, "symmetry": "Ag", "relative_intensity": null, "raman_active": true, "kinetic_energy": "S 51%, K 49%"}, {"frequency_cm-1": 165, "symmetry": "Bu (⊥ b)", "relative_intensity": 67, "raman_active": false, "kinetic_energy": "S 63%, K 37%"}, {"frequency_cm-1": 166, "symmetry": "Au (∥ b)", "relative_intensity": 28, "raman_active": false, "kinetic_energy": "S 65%, K 35%"}, {"frequency_cm-1": 167, "symmetry": "Ag", "relative_intensity": null, "raman_active": true, "kinetic_energy": "S 80%, K 20%", "motion": "bends S₆ groups"}, {"frequency_cm-1": 170, "symmetry": "Bu (⊥ b)", "relative_intensity": 19, "raman_active": false, "kinetic_energy": "S 86%", "motion": "bends S₆ groups"}, {"frequency_cm-1": 171, "symmetry": "Au (∥ b)", "relative_intensity": 5, "raman_active": false, "kinetic_energy": "S 80%, K 20%", "motion": "bends S₆ groups"}, {"frequency_cm-1": 171, "symmetry": "Bg", "relative_intensity": null, "raman_active": true, "kinetic_energy": "S 78%, K 22%", "motion": "bends S₆ groups"}, {"frequency_cm-1": 172, "symmetry": "Bg", "relative_intensity": null, "raman_active": true, "kinetic_energy": "S 64%, K 36%"}, {"frequency_cm-1": 174, "symmetry": "Ag", "relative_intensity": null, "raman_active": true, "kinetic_energy": "S 64%, K 36%"}, {"frequency_cm-1": 174, "symmetry": "Au (∥ b)", "relative_intensity": 16, "raman_active": false, "kinetic_energy": "S 54%, K 46%"}, {"frequency_cm-1": 175, "symmetry": "Ag", "relative_intensity": null, "raman_active": true, "kinetic_energy": "S 69%, K 31%"}, {"frequency_cm-1": 176, "symmetry": "Bg", "relative_intensity": null, "raman_active": true, "kinetic_energy": "S 59%, K 41%"}, {"frequency_cm-1": 178, "symmetry": "Bu (⊥ b)", "relative_intensity": 14, "raman_active": false, "kinetic_energy": "S 56%, K 44%"}, {"frequency_cm-1": 227, "symmetry": "Bg", "relative_intensity": null, "raman_active": true, "kinetic_energy": "S 98%", "motion": "bends S₆ groups"}, {"frequency_cm-1": 227, "symmetry": "Au (∥ b)", "relative_intensity": 2, "raman_active": false, "kinetic_energy": "S 98%", "motion": "bends S₆ groups"}, {"frequency_cm-1": 228, "symmetry": "Ag", "relative_intensity": null, "raman_active": true, "kinetic_energy": "S 95%", "motion": "bends S₆ groups"}, {"frequency_cm-1": 231, "symmetry": "Bu (⊥ b)", "relative_intensity": 7, "raman_active": false, "kinetic_energy": "S 95%", "motion": "bends S₆ groups"}, {"frequency_cm-1": 240, "symmetry": "Au (∥ b)", "relative_intensity": 33, "raman_active": false, "kinetic_energy": "S 98%", "motion": "bends S₆ groups"}, {"frequency_cm-1": 240, "symmetry": "Ag", "relative_intensity": null, "raman_active": true, "kinetic_energy": "S 97%", "motion": "bends S₆ groups"}, {"frequency_cm-1": 241, "symmetry": "Bg", "relative_intensity": null, "raman_active": true, "kinetic_energy": "S 98%", "motion": "bends S₆ groups"}, {"frequency_cm-1": 245, "symmetry": "Bu (⊥ b)", "relative_intensity": 10, "raman_active": false, "kinetic_energy": "S 98%", "motion": "bends S₆ groups"}, {"frequency_cm-1": 290, "symmetry": "Bu (⊥ b)", "relative_intensity": 4, "raman_active": false, "kinetic_energy": "S 100%", "motion": "bends S₆ groups"}, {"frequency_cm-1": 290, "symmetry": "Au (∥ b)", "relative_intensity": 0, "raman_active": false, "kinetic_energy": "S 100%", "motion": "bends S₆ groups"}, {"frequency_cm-1": 292, "symmetry": "Bg", "relative_intensity": null, "raman_active": true, "kinetic_energy": "S 100%", "motion": "bends S₆ groups"}, {"frequency_cm-1": 292, "symmetry": "Ag", "relative_intensity": null, "raman_active": true, "kinetic_energy": "S 100%", "motion": "bends S₆ groups"}, {"frequency_cm-1": 300, "symmetry": "Bu (⊥ b)", "relative_intensity": 6, "raman_active": false, "kinetic_energy": "S 100%"}, {"frequency_cm-1": 300, "symmetry": "Au (∥ b)", "relative_intensity": 0, "raman_active": false, "kinetic_energy": "S 99%"}, {"frequency_cm-1": 302, "symmetry": "Bg", "relative_intensity": null, "raman_active": true, "kinetic_energy": "S 99%"}, {"frequency_cm-1": 303, "symmetry": "Ag", "relative_intensity": null, "raman_active": true, "kinetic_energy": "S 100%"}, {"frequency_cm-1": 460, "symmetry": "Ag", "relative_intensity": null, "raman_active": true, "kinetic_energy": "S 100%", "motion": "stretches S–S"}, {"frequency_cm-1": 461, "symmetry": "Bg", "relative_intensity": null, "raman_active": true, "kinetic_energy": "S 100%", "motion": "stretches S–S"}, {"frequency_cm-1": 462, "symmetry": "Au (∥ b)", "relative_intensity": 12, "raman_active": false, "kinetic_energy": "S 100%", "motion": "stretches S–S"}, {"frequency_cm-1": 463, "symmetry": "Bu (⊥ b)", "relative_intensity": 18, "raman_active": false, "kinetic_energy": "S 100%", "motion": "stretches S–S"}, {"frequency_cm-1": 467, "symmetry": "Au (∥ b)", "relative_intensity": 2, "raman_active": false, "kinetic_energy": "S 100%", "motion": "stretches S–S"}, {"frequency_cm-1": 468, "symmetry": "Bu (⊥ b)", "relative_intensity": 42, "raman_active": false, "kinetic_energy": "S 100%", "motion": "stretches S–S"}, {"frequency_cm-1": 468, "symmetry": "Ag", "relative_intensity": null, "raman_active": true, "kinetic_energy": "S 100%", "motion": "stretches S–S"}, {"frequency_cm-1": 470, "symmetry": "Bg", "relative_intensity": null, "raman_active": true, "kinetic_energy": "S 100%", "motion": "stretches S–S"}, {"frequency_cm-1": 493, "symmetry": "Ag", "relative_intensity": null, "raman_active": true, "kinetic_energy": "S 100%", "motion": "stretches S–S"}, {"frequency_cm-1": 496, "symmetry": "Bu (⊥ b)", "relative_intensity": 100, "raman_active": false, "kinetic_energy": "S 100%", "motion": "stretches S–S"}, {"frequency_cm-1": 496, "symmetry": "Bg", "relative_intensity": null, "raman_active": true, "kinetic_energy": "S 100%", "motion": "stretches S–S"}, {"frequency_cm-1": 496, "symmetry": "Au (∥ b)", "relative_intensity": 34, "raman_active": false, "kinetic_energy": "S 100%", "motion": "stretches S–S"}, {"frequency_cm-1": 505, "symmetry": "Bu (⊥ b)", "relative_intensity": 69, "raman_active": false, "kinetic_energy": "S 100%", "motion": "stretches S–S"}, {"frequency_cm-1": 506, "symmetry": "Ag", "relative_intensity": null, "raman_active": true, "kinetic_energy": "S 100%", "motion": "stretches S–S"}, {"frequency_cm-1": 506, "symmetry": "Au (∥ b)", "relative_intensity": 35, "raman_active": false, "kinetic_energy": "S 100%", "motion": "stretches S–S"}, {"frequency_cm-1": 509, "symmetry": "Bg", "relative_intensity": null, "raman_active": true, "kinetic_energy": "S 100%", "motion": "stretches S–S"}]}, "structure": {"cell": {"a": 6.413, "b": 11.754, "c": 11.773, "beta": 106.44}, "sites": [["K", "4e", 0.2016, 0.1132, 0.4147], ["K", "4e", 0.2842, 0.6396, 0.4757], ["S", "4e", 0.0246, 0.0838, 0.838], ["S", "4e", 0.1121, 0.1816, 0.7168], ["S", "4e", 0.206, 0.1248, 0.0062], ["S", "4e", 0.2804, 0.6116, 0.0627], ["S", "4e", 0.431, 0.549, 0.2274], ["S", "4e", 0.4422, 0.1231, 0.7238]], "relaxed_in": "r²SCAN+rVV10", "starting_structure": "a calculated one from the Materials Project"}, "ground_state": {"method": "r²SCAN+rVV10", "program": "dft", "energy_above_hull_meV_per_atom": 1, "magnetic_order": "none"}, "notes_on_the_results": {"notes": ["The Born charges, as means over directions and each element's atoms, are 1.21 for K and −0.40 for S. A line's dipole needn't follow from the mean Born charges, since their principal values run from −1.96 to 1.23 for S."]}, "run_times": {"this_property": ["r²SCAN+rVV10 finite-difference Γ-point phonons with their ground state (32 atoms, 20 k-points): 12 min on 16 vCPUs (Intel Xeon).", "r²SCAN DFPT permittivity and Born charges with their ground state (32 atoms, 20 k-points, further k-points of its own for the field's response): 1.8 min on 16 vCPUs (Intel Xeon).", "Together these used 3.8 vCPU-hours."]}}